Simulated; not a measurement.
{"formula": "SbAs2P", "space_group": "R3m", "property": "electric field gradients and quadrupole couplings", "method": {"name": "r²SCAN+rVV10", "program": "dft", "known_error": "In our tests on 74 crystals, 83 quadrupole couplings of various elements lay typically 10% from the measured ones, and within 25% four times in five, though small ones can be far off."}, "notes": ["The gradients are for atoms at rest. Vzz is the tensor's principal value of largest size. A coupling is the size of eQVzz/h, for the isotope's tabulated quadrupole moment Q (Stone, IAEA, INDC(NDS)-0833, 2021). A site's number counts its element's sites in the structure's order.", "Spin–orbit coupling is left out, which can move the gradients at and beside Sb. In our tests it moved some heavy elements' by next to nothing, and Bi's in Bi₂Se₃ by over half."], "caution": "Some of these results are doubtful; see the notes after them.", "values": {"sites": {"Sb": {"Vzz_1e21_V_per_m2": -11.7, "asymmetry": 0.0, "isotope": "121Sb", "quadrupole_coupling_size_MHz": 153, "highest_NQR_line_MHz": 46.0}, "As1": {"Vzz_1e21_V_per_m2": -6.72, "asymmetry": 0.0, "Vzz_axis": "along c", "isotope": "75As", "quadrupole_coupling_size_MHz": 50.5, "highest_NQR_line_MHz": 25.3}, "As2": {"Vzz_1e21_V_per_m2": -6.15, "asymmetry": 0.0, "Vzz_axis": "along c", "isotope": "75As", "quadrupole_coupling_size_MHz": 46.3, "highest_NQR_line_MHz": 23.1}, "P": {"Vzz_1e21_V_per_m2": -1.71, "asymmetry": 0.0}}}, "structure": {"cell": {"a": 3.848, "c": 21.116}, "sites": [["Sb", "3a", 0, 0, 0], ["As", "3a", 0, 0, 0.2198], ["As", "3a", 0, 0, 0.4941], ["P", "3a", 0, 0, 0.7306]], "relaxed_in": "r²SCAN+rVV10", "starting_structure": "a calculated one from the Alexandria database"}, "ground_state": {"method": "r²SCAN+rVV10", "program": "dft", "energy_above_hull_meV_per_atom": 63, "magnetic_order": "none"}, "notes_on_the_results": {"notes": ["By Löwdin's projections, As1's p orbital along the axis of Vzz holds 1.18 electrons, and the two across it 1.05 each on average; As2's p orbital along the axis of Vzz holds 1.13 electrons, and the two across it 1.00 each on average. These counts move charge from anions to cations, so they compare only between sites with like neighbours, and to about 0.03 electron. In our tests an imbalance of under 0.2 electron followed the gradient poorly.", "At Sb and P, a coarser mesh of k-points may change the gradient by up to a quarter, or by 0.04 × 10²¹ V/m² where it is small."]}, "run_times": {"this_property": ["r²SCAN+rVV10 single point with electric field gradients, 2 runs (4 atoms): 13 s (4,624 k-points) and 23 s (13,500 k-points) on 16 vCPUs (AMD EPYC).", "r²SCAN+rVV10 single point (4 atoms, 2,916 k-points): 32 s on 4 vCPUs (AMD EPYC).", "Together these used 12 vCPU-minutes."]}}